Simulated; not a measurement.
{"material": "amorphous Zr₄₀Al₃₄Hf₂₆ oxide", "family": "amorphous high-κ oxides", "design": {"base": "Zr", "second": "Hf", "second_percent": 26, "third": "Al", "third_percent": 34, "fourth": null, "fourth_percent": 0, "nitrogen": 0}, "nominal_atomic_percent": {"Al": 12.01, "Hf": 9.19, "O": 64.66, "Zr": 14.13}, "method": "One cell of this glass, which learned potentials quenched from the melt and DFT then relaxed. One cell's values scatter about the glass's. Springs kept the hot anions from pairing. So fast a quench leaves more disorder than a real glass has, and the composition may really crystallise or unmix. VASP then calculated the cells in r²SCAN+rVV10 at one k-point, without spin. A cell counts as relaxed if no force is over 0.15 eV/Å. A learned potential proposes how the ions follow a strain or a field, and directions in which it slides are pinned. That can leave one cell's modulus a fifth too high. The moduli are Voigt's averages, an upper bound. Neighbours are counted within 1.32 times the cation's usual distance to its three nearest anions, and their means are over the cations. The mean bond length averages each kind of bond's median. The formation energy is from the elements' crystals and molecules, whose runs had their own cutoff and k-meshes, with no correction. The electrons' responses are plain r²SCAN's. The spectrum is of independent electrons on a finer mesh, with the empty bands raised by HSE06's shift. Tauc's line is fitted where α is 30,000 to 200,000 per cm, and no gap is given where it ends well below the cells' lowest transitions. The index is at 633 nm, from ε∞ in a finite field, with that spectrum's dispersion.", "check_against_measurements": {"summary": "Against measurements on dense films and bulk glasses of oxides and oxynitrides, this method's mean error, and its root-mean-square error in a change, were: density 1% low and 5% (45 cases); Young's modulus 18% low and 21% (29 cases); index 1% high and 3% (34 cases); dielectric constant κ 3% low and 37% (76 cases); Tauc gap 13% low and 23% (31 cases, and 1 with no value). Over amorphous materials of all sorts, they were 1% high and 2% for 50 bond lengths, and 1% high and 13% for 53 coordination numbers. No formation energy or thermal conductivity was compared.", "properties": {"density": {"bar": "met", "least_change_taken_as_resolved": "12%"}, "Young's modulus": {"bar": "missed, with an error in a change of 21% (23% among films), against a bar of 11% and 64% for predicting no change", "least_change_taken_as_resolved": "26%"}, "refractive index": {"bar": "missed, with an error in a change of 4.1% among films, against a bar of 3.5% and 19% for predicting no change", "least_change_taken_as_resolved": "7%"}, "dielectric constant κ": {"bar": "missed, with an error in a change of 37% (45% among films), against a bar of 15% and 90% for predicting no change", "least_change_taken_as_resolved": "57%"}, "Tauc gap": {"bar": "missed, with an error in a change of 23%, against a bar of 9% and 39% for predicting no change", "least_change_taken_as_resolved": "26%"}, "mean bond length": {"bar": "missed, with an error in a change of 2.7% among films, against a bar of 2% and 22% for predicting no change", "least_change_taken_as_resolved": "4%"}, "mean coordination number": {"bar": "missed, with an error in a change of 13% (15% among films), against a bar of 10% and 69% for predicting no change", "least_change_taken_as_resolved": "17%"}}}, "known_limit": "In the comparison with measurements, five of nine films with much La or Zr had a calculated κ of 1.6 to 1.8 times the measured one, though two of LaLuO₃ had a third too little. So a rise in κ that comes from adding either may not be real.", "atoms_in_the_cell": {"Al": 12, "Hf": 9, "O": 64, "Zr": 14}, "density_g_per_cm3": 6.013, "youngs_modulus_gpa": 151.803, "mean_coordination": 5.971, "mean_bond_length_angstrom": 2.05, "formation_energy_ev_per_atom": -3.53, "static_dielectric_constant": 17.551, "refractive_index": 2.027, "tauc_gap_ev": 5.23, "bulk_modulus_gpa": 128.614, "shear_modulus_gpa": 58.239, "electronic_dielectric_constant": 3.992, "hse06_gap_between_levels_at_gamma_ev": 5.056, "failures": [], "structure_from_the_learned_potential": {"cubic_cell_side_angstrom": 10.546, "positions_angstrom": {"Al": [[9.979, 10.435, 9.879], [0.731, 3.907, 6.72], [6.784, 2.686, 8.809], [5.537, 4.751, 0.975], [7.181, 0.249, 0.671], [0.54, 0.798, 7.071], [2.288, 5.295, 4.411], [5.506, 10.245, 8.94], [2.78, 9.708, 10.337], [3.074, 6.045, 7.104], [6.817, 0.5, 3.239], [5.531, 5.325, 8.939]], "Hf": [[3.641, 1.931, 7.216], [8.42, 2.842, 0.73], [8.892, 8.628, 2.126], [8.645, 4.832, 7.623], [0.568, 3.973, 2.466], [7.747, 8.035, 8.881], [9.62, 6.611, 4.832], [4.161, 2.937, 3.667], [9.289, 2.086, 4.568]], "O": [[8.366, 7.804, 6.826], [3.901, 0.265, 6.267], [5.293, 1.545, 8.495], [1.928, 9.613, 2.695], [2.793, 1.378, 3.46], [7.286, 4.49, 1.244], [8.952, 3.568, 3.036], [5.224, 1.08, 3.506], [10.334, 7.854, 0.791], [4.444, 5.083, 7.613], [7.697, 7.311, 0.446], [5.6, 6.126, 2.305], [4.133, 5.135, 4.651], [6.96, 6.07, 8.229], [7.735, 0.657, 4.734], [2.413, 3.917, 3.327], [5.569, 9.051, 4.942], [8.193, 5.086, 5.358], [7.542, 1.524, 9.938], [6.952, 9.57, 2.164], [2.671, 6.771, 3.454], [0.341, 4.123, 8.434], [10.051, 4.048, 0.585], [8.568, 9.807, 0.266], [10.076, 1.494, 0.516], [5.488, 0.307, 0.138], [9.993, 10.258, 2.682], [9.744, 3.136, 6.181], [10.229, 5.782, 6.701], [3.877, 7.312, 6.166], [2.105, 7.232, 8.013], [10.257, 0.467, 5.554], [1.628, 2.214, 6.792], [8.757, 6.441, 2.674], [3.222, 8.149, 0.484], [0.324, 2.068, 3.355], [8.285, 3.727, 9.3], [0.299, 7.977, 5.752], [1.729, 2.758, 1.061], [2.448, 9.268, 5.031], [9.571, 9.082, 8.702], [5.618, 3.734, 9.813], [6.908, 3.522, 7.222], [1.262, 9.748, 7.431], [6.794, 9.737, 7.748], [10.407, 1.184, 8.636], [4.622, 3.342, 1.62], [9.381, 6.448, 9.029], [4.423, 2.933, 5.772], [8.592, 8.538, 4.298], [4.986, 6.064, 10.427], [0.154, 7.786, 3.272], [0.964, 5.738, 1.411], [2.815, 2.412, 9.179], [6.343, 6.347, 4.778], [3.708, 9.91, 8.811], [6.185, 3.615, 4.059], [5.903, 8.58, 9.687], [4.505, 8.62, 2.665], [0.443, 5.234, 4.14], [7.481, 1.493, 1.953], [3.135, 0.548, 0.871], [2.084, 4.925, 6.187], [1.071, 10.072, 10.525]], "Zr": [[0.103, 7.682, 7.709], [5.825, 4.607, 5.843], [4.658, 7.168, 4.17], [7.388, 5.069, 3.29], [1.681, 7.553, 1.851], [9.441, 6.097, 0.511], [3.061, 9.054, 6.965], [3.763, 10.22, 3.804], [0.504, 9.458, 4.345], [4.206, 2.019, 0.066], [5.395, 7.829, 0.958], [1.191, 0.848, 1.851], [7.348, 9.275, 5.765], [0.762, 2.729, 9.752]]}}, "structure_relaxed_by_dft": {"cubic_cell_side_angstrom": 10.533, "positions_angstrom": {"Al": [[9.962, 10.427, 9.87], [0.727, 3.917, 6.689], [6.777, 2.681, 8.809], [5.52, 4.753, 0.978], [7.167, 0.244, 0.678], [0.53, 0.803, 7.058], [2.297, 5.284, 4.4], [5.504, 10.233, 8.932], [2.777, 9.711, 10.316], [3.076, 6.039, 7.106], [6.796, 0.48, 3.243], [5.53, 5.326, 8.93]], "Hf": [[3.639, 1.93, 7.21], [8.408, 2.838, 0.75], [8.874, 8.609, 2.121], [8.665, 4.804, 7.635], [0.571, 3.969, 2.463], [7.735, 8.021, 8.874], [9.616, 6.598, 4.824], [4.162, 2.933, 3.664], [9.267, 2.075, 4.545]], "O": [[8.366, 7.799, 6.823], [3.886, 0.267, 6.248], [5.286, 1.55, 8.492], [1.925, 9.594, 2.69], [2.78, 1.377, 3.453], [7.262, 4.477, 1.249], [8.948, 3.559, 3.018], [5.212, 1.085, 3.489], [10.335, 7.856, 0.797], [4.449, 5.072, 7.6], [7.7, 7.307, 0.448], [5.588, 6.12, 2.301], [4.14, 5.128, 4.635], [6.965, 6.061, 8.235], [7.719, 0.651, 4.73], [2.415, 3.905, 3.322], [5.57, 9.052, 4.924], [8.178, 5.07, 5.341], [7.516, 1.522, 9.948], [6.935, 9.547, 2.161], [2.662, 6.767, 3.457], [0.291, 4.11, 8.401], [10.043, 4.04, 0.581], [8.554, 9.795, 0.271], [10.059, 1.492, 0.512], [5.475, 0.284, 0.145], [9.977, 10.241, 2.677], [9.734, 3.132, 6.149], [10.223, 5.769, 6.679], [3.883, 7.307, 6.171], [2.094, 7.218, 8.006], [10.229, 0.46, 5.548], [1.623, 2.213, 6.774], [8.757, 6.427, 2.654], [3.213, 8.154, 0.473], [0.327, 2.057, 3.356], [8.276, 3.714, 9.315], [0.296, 7.963, 5.743], [1.721, 2.759, 1.057], [2.437, 9.243, 5.027], [9.55, 9.078, 8.701], [5.611, 3.737, 9.801], [6.925, 3.514, 7.224], [1.249, 9.74, 7.429], [6.789, 9.738, 7.74], [10.375, 1.189, 8.62], [4.61, 3.346, 1.62], [9.38, 6.438, 9.015], [4.434, 2.929, 5.769], [8.582, 8.516, 4.287], [4.976, 6.065, 10.414], [0.153, 7.767, 3.273], [0.962, 5.73, 1.406], [2.806, 2.413, 9.165], [6.346, 6.34, 4.765], [3.703, 9.925, 8.794], [6.186, 3.605, 4.049], [5.886, 8.558, 9.656], [4.496, 8.608, 2.653], [0.452, 5.215, 4.141], [7.477, 1.477, 1.97], [3.139, 0.549, 0.874], [2.095, 4.923, 6.176], [1.072, 10.076, 10.507]], "Zr": [[0.097, 7.686, 7.7], [5.843, 4.59, 5.838], [4.65, 7.161, 4.165], [7.376, 5.075, 3.287], [1.682, 7.554, 1.843], [9.449, 6.085, 0.506], [3.052, 9.044, 6.957], [3.75, 10.21, 3.8], [0.495, 9.443, 4.339], [4.203, 2.022, 0.068], [5.385, 7.831, 0.958], [1.192, 0.848, 1.853], [7.349, 9.272, 5.766], [0.75, 2.73, 9.735]]}}, "run_times": ["melt and quench on the learned potential PET-MAD-S 1.6 (with VASP's single points, to correct its pressure), 6 runs (99 to 102 atoms): 5,981 to 6,353 s each on 4 vCPUs (AMD EPYC).", "r²SCAN+rVV10 relaxation in VASP, 6 runs (99 to 102 atoms): 266 to 686 s each on 16 vCPUs (AMD EPYC, Intel Xeon).", "r²SCAN response to a field in VASP, 4 runs (99 atoms): 788 to 1,807 s each on 16 vCPUs (AMD EPYC, Intel Xeon).", "r²SCAN+rVV10 force constants in VASP, 4 runs (99 atoms): 469 to 781 s each on 16 vCPUs (AMD EPYC, Intel Xeon).", "r²SCAN+rVV10 elastic constants in VASP, 6 runs (99 to 102 atoms): 662 to 1,732 s each on 16 vCPUs (AMD EPYC, Intel Xeon).", "HSE06 levels in VASP, 4 runs (99 atoms): 210 to 241 s each on 16 vCPUs (AMD EPYC, Intel Xeon).", "r²SCAN optical spectrum in VASP, 4 runs (99 atoms): 498 to 777 s each on 16 vCPUs (Intel Xeon)."]}